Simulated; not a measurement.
{"conductor": "TaN (WC type)", "boundary": "(21-34) twin boundary", "disorientation_deg": 92, "series": ["The resistance of grain boundaries in TaN (WC type): twins by 180° about the boundary's normal", "The resistance of the (21-34) twin boundary in WC type conductors"], "method": "Landauer transmission at zero bias between two semi-infinite perfect crystals, from plane-wave PAW DFT in our DFT code, in r²SCAN, PBEsol and LDA, all on one structure. The junction's potential comes from a slab of 238 atoms, with about 25 Å or more of each crystal, k-points that span 57 Å or more, Fermi–Dirac occupations at 300 K and no search for lower electronic states. Each crystal's potential comes from a bulk run of its own. The plane waves fade out smoothly around 510 eV in r²SCAN, 480 eV in PBEsol and 510 eV in LDA. The conductance per area, G, is averaged over the electrons' energies at 300 K, with the atoms at rest, and is summed over 1,099 inequivalent k-points in r²SCAN, which the program refined. With G₁ and G₂ the perfect crystals' ballistic conductances, the specific resistance is 1/G − (1/G₁ + 1/G₂)/2, a formula that takes the arriving electrons' directions to be randomised. G is both spins' sum, as if they mixed freely in the crystals. 1 fΩ m² is 10⁻¹⁵ Ω m². In r²SCAN, PBEsol and LDA we left out the program's second self-consistent run, at 300 K and on refined k-points.", "structure_found_by": "The clean boundary is flat, ordered and at 0 K. 3,119 trials on interatomic potentials, ranked by the learned potential PET-MAD, proposed its forms, at the crystal's own composition. r²SCAN relaxed the best in a periodic bicrystal, whose boundaries are about 13 Å apart, and this is the lowest that ended soundly, or the simplest that ties with it. It was then set between two perfect crystals at r²SCAN's lattice, which were held at the offset of that bicrystal's grains, and r²SCAN relaxed the 19 Å between them again, in a slab with about 7 Å or more of each.", "tests": "On 15 ordered grain boundaries in 11 conductors, 25 Å of each crystal in the slab changed the resistance by at most 0.5%. Relaxing a region about 10 Å thicker around each of those boundaries changed its resistance by at most 2%. As a second code, SIESTA with TBtrans repeated 200 of our smaller ordered boundaries in PBEsol, on the same structures and by the same formula. Of those, 95 had a guest, and 183 were drawn at random. It gave no result on 2 more. Our DFT code's whole resistance differed from SIESTA's by a median 1.3%, and by at most 20%.", "lab_check": "We found no usable measurement of the resistance of a boundary or fault in such a compound. On elemental metals' clean boundaries this method missed its lab check, as in earlier studies, since real polycrystals resisted up to several times as much.", "doubts": ["Some of these results are doubtful; see the notes after them."], "results": {"r²SCAN": {"specific_resistance_fOhm_m2": 122, "conductance_per_fOhm_m2": 0.006338, "perfect_crystal's_ballistic_conductance_per_fOhm_m2": 0.0282, "percent_of_channels_reflected": 77.5, "specific_resistance_by_spin_fOhm_m2": {"up": 332, "down": 192}, "program's_estimate_of_the_k_sum's_error_in_the_conductance_percent": 1.0}, "PBEsol": {"specific_resistance_fOhm_m2": 85.6, "conductance_per_fOhm_m2": 0.008921, "perfect_crystal's_ballistic_conductance_per_fOhm_m2": 0.0377, "percent_of_channels_reflected": 76.3, "specific_resistance_by_spin_fOhm_m2": {"up": 247, "down": 127}, "program's_estimate_of_the_k_sum's_error_in_the_conductance_percent": 0.8}, "LDA": {"specific_resistance_fOhm_m2": 91.0, "conductance_per_fOhm_m2": 0.008571, "perfect_crystal's_ballistic_conductance_per_fOhm_m2": 0.0389, "percent_of_channels_reflected": 78.0, "specific_resistance_by_spin_fOhm_m2": {"up": 182, "down": 182}, "program's_estimate_of_the_k_sum's_error_in_the_conductance_percent": 1.0}}, "range_across_methods_as_percent_of_their_mean": 36.9, "resistivity_that_one_such_boundary_across_a_line_every_10_nm_would_add_uOhm_cm": {"r²SCAN": 1220, "PBEsol": 856, "LDA": 910}, "copper_calculated_likewise": {"boundary": "Σ5 (210)[001] symmetric tilt boundary", "specific_resistance_fOhm_m2": {"r²SCAN": 0.142, "PBEsol": 0.14, "LAK": 0.146}, "this_boundary's_over_that": {"r²SCAN": 860, "PBEsol": 610}}, "the_boundary": {"about": "In r²SCAN, for the clean boundary in the periodic bicrystal. A bond joins unlike atoms within 2.78 Å. An atom is disturbed if its neighbours lie, as a root mean square, over a tenth of the shortest bond from their places in either grain.", "lattice_constants_A": [2.937, 2.937, 2.885], "energy_J_m2": 3.209, "excess_volume_A3_per_A2": 0.61, "repeat's_area_A2": 37.3, "the_boundary's_plane_is": "no mirror or glide plane", "disturbed_atoms_per_nm2": 50.9, "net_bonds_missing_per_nm2": 21.4, "shortest_distances_A": {"bicrystal": {"N–N": 2.67, "N–Ta": 2.01, "Ta–Ta": 2.57}, "bulk": {"N–N": 2.88, "N–Ta": 2.23, "Ta–Ta": 2.88}}}, "its_electrons": {"method": "r²SCAN", "percent_reflected_at_0.15_eV_below_the_Fermi_level_at_it_and_0.15_eV_above": [63, 80, 90], "least_and_most_Bader_charge_e": {"between_the_crystals": {"Ta": [1.41, 1.82], "N": [-1.7, -1.63]}, "in_the_lower_crystal": {"N": -1.66, "Ta": 1.66}}, "least_and_most_moment_muB": {"Ta": [0.0, 0.29], "N": [0.0, 0.03]}}, "structure": {"repeat_in_the_plane_A": [[5.8473, 0.0, 0.0], [-1.4232, 6.3866, 0.0]], "lower_crystal": {"fills_the_heights_below_A": 3.802, "vectors_A": [[-5.8473, 0.0, 0.0], [1.4232, -6.3866, 0.0], [2.2121, 1.8431, 0.5769]], "atoms_A": [["Ta", 3.935, 1.802, 4.475], ["N", 3.961, 1.109, 6.591]]}, "atoms_between_A": [["Ta", 0.3, 6.346, 3.899], ["N", 5.385, 0.123, 4.282], ["Ta", 3.936, 1.802, 4.476], ["N", 1.75, 1.966, 4.856], ["Ta", 0.301, 3.645, 5.053], ["N", 3.965, 3.81, 5.434], ["Ta", 2.513, 5.488, 5.631], ["N", 0.329, 5.652, 6.012], ["Ta", 0.301, 0.946, 6.206], ["N", 3.962, 1.107, 6.586], ["Ta", 2.515, 2.789, 6.784], ["N", 0.335, 2.95, 7.16], ["Ta", 4.734, 4.628, 7.361], ["N", 2.545, 4.792, 7.736], ["Ta", 2.502, 0.094, 7.942], ["N", 0.331, 0.257, 8.321], ["Ta", 4.724, 1.925, 8.51], ["N", 2.545, 2.1, 8.899], ["Ta", 1.121, 3.771, 9.102], ["N", 4.788, 3.922, 9.483], ["Ta", 3.322, 5.609, 9.646], ["N", 1.113, 5.775, 10.012], ["Ta", 1.051, 1.125, 10.293], ["N", 4.717, 1.188, 10.514], ["Ta", 3.386, 2.901, 10.875], ["N", 1.268, 3.128, 11.162], ["Ta", -0.242, 4.701, 11.454], ["N", 3.401, 4.935, 11.704], ["Ta", 3.268, 0.228, 11.869], ["N", 1.236, 0.305, 12.236], ["N", 3.366, 2.105, 12.931], ["Ta", 1.954, 3.869, 13.131], ["Ta", 4.018, 6.331, 13.335], ["Ta", 4.938, 2.902, 14.194], ["N", 3.56, 4.515, 14.336], ["N", 1.262, 2.684, 14.734], ["Ta", 2.688, 1.038, 14.743], ["N", 4.897, 0.84, 15.236], ["Ta", -0.877, 5.512, 15.58], ["N", 1.262, 5.428, 15.943], ["Ta", 2.683, 3.727, 16.054], ["N", 4.921, 3.516, 16.439], ["Ta", 0.501, 1.865, 16.577], ["N", 2.681, 1.706, 16.984], ["Ta", 4.104, 0.042, 17.18], ["N", -0.957, 6.266, 17.611], ["Ta", 0.505, 4.581, 17.799], ["N", 2.682, 4.419, 18.162], ["Ta", 4.13, 2.733, 18.342], ["N", 0.47, 2.564, 18.729], ["Ta", 1.914, 0.902, 18.929], ["N", 4.1, 0.731, 19.308], ["Ta", 4.125, 5.44, 19.507], ["N", 0.467, 5.276, 19.901], ["Ta", 1.916, 3.595, 20.085], ["N", 4.102, 3.43, 20.466], ["Ta", -0.299, 1.754, 20.657], ["N", 1.888, 1.59, 21.045], ["Ta", 1.913, 6.299, 21.237], ["N", 4.1, 6.134, 21.621], ["Ta", -0.299, 4.455, 21.815], ["N", 1.888, 4.291, 22.197], ["Ta", 3.337, 2.612, 22.392], ["N", -0.326, 2.447, 22.772]], "upper_crystal": {"fills_the_heights_above_A": 22.872, "vectors_A": [[5.8473, 0.0, 0.0], [-1.4232, 6.3866, 0.0], [-2.2121, -1.8431, 0.5769]], "atoms_A": [["Ta", 0.489, 4.585, 17.776], ["N", 0.464, 5.278, 19.891]]}}, "notes_on_the_results": {"doubts": ["Few or none of the search's random starts led straight to this form, so a lower one may well exist.", "In r²SCAN, PBEsol and LDA: a crystal has few channels. ", "In LDA: the program warned of lost moment."]}, "run_times": ["r²SCAN relaxation between two leads, in our DFT code (112 atoms): 70 s on one H100.", "transmission in our DFT code, with no result as it ran out of memory, 3 runs: 383 to 449 s each on one H100.", "r²SCAN transmission in our DFT code, in which at least one calculation stopped for want of memory: 8 s on 32 vCPUs (Intel Xeon).", "r²SCAN transmission in our DFT code (238 atoms): 1,377 s on one H100.", "PBEsol transmission in our DFT code, in which at least one calculation stopped for want of memory: 6 s on 32 vCPUs (AMD EPYC).", "PBEsol transmission in our DFT code (238 atoms): 1,614 s on one H100.", "LDA transmission in our DFT code, in which at least one calculation stopped for want of memory: 3 s on 32 vCPUs (AMD EPYC).", "LDA transmission in our DFT code (238 atoms): 1,298 s on one H100."]}